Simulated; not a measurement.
{"formula": "CaMg2Bi2", "space_group": "P-3m1", "property": "relaxed structure and ground state", "method": {"name": "optB86b-vdW", "program": "VASP 6.6.1", "in_general": "The crystal is relaxed with density functional theory in VASP, a plane-wave PAW code, using optB86b-vdW, a nonlocal van der Waals functional, with spin. DFT starts from a learned potential's guess (PET-MAD or PET-OMat) where that lies near the starting structure, and from the starting structure too where the guess goes far. A few collinear magnetic orders are tried wherever a moment survives, and the relaxation keeps the starting symmetry unless such an order lowers it. All this is at 0 K, for perfectly ordered crystals, without zero-point energy, spin–orbit coupling or a Hubbard U. VASP gives the energies, forces and stresses, and our own optimiser moves the atoms and the cell, with the stress corrected for the finite cutoff.", "caveats": ["Spin–orbit coupling, which is left out, may narrow or close this gap. In our tests on 266 insulators with bismuth, pooled over methods from PBE and r²SCAN to hybrids and G₀W₀, it took 0.45 eV off the gap in the median, and up to 1.7."]}, "structure": {"cell": {"a": 4.748, "c": 7.624}, "sites": [["Ca", "1a", 0, 0, 0], ["Mg", "2d", "1/3", "2/3", 0.3717], ["Bi", "2d", "1/3", "2/3", 0.7628]], "relaxed_in": "optB86b-vdW", "starting_structure": "a measured one from the Crystallography Open Database", "before_relaxation": {"space_group": "P-3m1", "cell": {"a": 4.724, "c": 7.651}, "sites": [["Ca", "1a", 0, 0, 0], ["Mg", "2d", "1/3", "2/3", 0.3699], ["Bi", "2d", "1/3", "2/3", 0.7587]]}}, "values": {"volume_Å3_per_atom": 29.77, "density_g_per_cm3": 5.65, "formation_energy_eV_per_atom": -0.595, "band_gap_eV": 0.59, "least_direct_gap_eV": 0.59, "magnetic_order": "none"}, "measured": ["Measured at 173 K: a = 4.724 Å and c = 7.651 Å (May et al., Inorganic Chemistry, 2011; COD 4326718). The relaxed volume is 0.7% larger. In the measured cell, the relaxed fractional coordinates put every atom within 0.04 Å of its measured place."], "notes_on_the_results": {"notes": ["Relaxed CaMg₂Bi₂: space group P-3m1, 5 atoms in the primitive cell, 29.77 Å³ per atom, 5.65 g/cm³", "Neighbours: Ca has 6 Bi at 3.28 Å [octahedron]. Mg has 4 Bi (3 at 2.93 and 1 at 2.98 Å) and 3 Mg at 3.37 Å. Bi has 4 Mg (3 at 2.93 and 1 at 2.98 Å) and 3 Ca at 3.28 Å. The shortest Ca–Mg distance is 3.94 Å.", "Formation energy: −0.595 eV per atom, from fcc Ca (space group Fm-3m), hcp Mg (space group P6_3/mmc) and rhombohedral Bi (space group R-3m).", "Magnetism: no moments survive from a start with parallel spins.", "Band gap (optB86b-vdW): 0.59 eV, direct, at Γ. Spin–orbit coupling, which is left out, may narrow or close this gap. In our tests on 266 insulators with bismuth, pooled over methods from PBE and r²SCAN to hybrids and G₀W₀, it took 0.45 eV off the gap in the median, and up to 1.7."]}, "run_times": {"this_calculation": ["VASP, optB86b-vdW single point, 2 runs (5 atoms): 33 s (196 k-points) and 34 s (36 k-points, spin-polarised, light settings) on 16 vCPUs.", "The learned potential PET-OMat, finite-difference Hessian to precondition DFT's relaxation (5 atoms): 10 s on 4 vCPUs (AMD EPYC).", "VASP, optB86b-vdW relaxation (5 atoms, 75 k-points, 3 steps): 74 s on 16 vCPUs (AMD EPYC).", "VASP, optB86b-vdW single point with band energies, 3 runs (5 atoms, 196 k-points): from 43 s (bands at 21 k-points) to 94 s (bands at 155 k-points) on 16 vCPUs, summing to 3.5 min.", "Together these used 94 vCPU-minutes."]}}